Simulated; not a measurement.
{"formula": "C13H17BO3", "space_group": "P-1", "property": "spin–orbit splittings at the band edges", "method": {"name": "r²SCAN with spin–orbit coupling", "program": "dft", "known_error": "In our tests on 11 semiconductors with no atom heavier than tellurium, r²SCAN's split-off energies were typically 5% under the measured ones (in Carrier and Wei, arXiv:cond-mat/0403409), while its gaps are usually too narrow, and its spin splittings have had only one test against measurement (Sakano et al., arXiv:1205.3005)."}, "notes": ["The bands, and so the gap, were made self-consistent with spin–orbit coupling, with no atom moved.", "The crystal has an inversion, which with time reversal keeps every level twofold, so no band's spins are split.", "Coordinates of k are in the reciprocal axes of the conventional cell.", "The remaining notes are on the crystal's structure and ground state.", "In a crystal of molecules, the gap in r²SCAN+rVV10 was typically 35 to 45% narrower than by G₀W₀ in our tests."], "values": {"r²SCAN_gap_without_the_coupling_eV": 2.96, "r²SCAN_gap_with_the_coupling_eV": 2.96, "valence_top_at": "near k = (0.46, 0.46, −0.12)", "conduction_bottom_at": "zone-boundary point k = (0, 0.5, 0)", "valence_spin_splitting_meV": 0, "valence_spin_splitting_coefficient_α_eV_Å": 0, "conduction_spin_splitting_meV": 0, "conduction_spin_splitting_coefficient_α_eV_Å": 0}, "structure": {"cell": {"a": 6.433, "b": 9.606, "c": 10.249, "alpha": 104.66, "beta": 95.54, "gamma": 90.3}, "sites": [["C", "2i", 0.0052, 0.1675, 0.469], ["C", "2i", 0.0134, 0.5316, 0.7038], ["C", "2i", 0.0598, 0.3575, 0.3499], ["C", "2i", 0.0754, 0.7187, 0.5925], ["C", "2i", 0.256, 0.0497, 0.8477], ["C", "2i", 0.2241, 0.4948, 0.701], ["C", "2i", 0.2861, 0.6842, 0.5899], ["C", "2i", 0.313, 0.2724, 0.0371], ["C", "2i", 0.3312, 0.2059, 0.8875], ["C", "2i", 0.2725, 0.73, 0.0434], ["C", "2i", 0.3581, 0.5725, 0.6435], ["C", "2i", 0.3821, 0.8886, 0.2725], ["C", "2i", 0.4472, 0.7682, 0.1576], ["H", "2i", 0.0922, 0.5274, 0.2515], ["H", "2i", 0.1144, 0.8955, 0.4976], ["H", "2i", 0.1003, 0.041, 0.8796], ["H", "2i", 0.1524, 0.2589, 0.0584], ["H", "2i", 0.2214, 0.3265, 0.3488], ["H", "2i", 0.1304, 0.7055, 0.0843], ["H", "2i", 0.2484, 0.0056, 0.7385], ["H", "2i", 0.2344, 0.8559, 0.3016], ["H", "2i", 0.3613, 0.9849, 0.8965], ["H", "2i", 0.2424, 0.8199, -0.0024], ["H", "2i", 0.3538, 0.3873, 0.066], ["H", "2i", 0.3085, 0.6369, 0.9641], ["H", "2i", 0.3907, 0.7435, 0.5445], ["H", "2i", 0.4149, 0.2202, 0.1008], ["H", "2i", 0.3568, 0.9881, 0.2411], ["H", "2i", 0.5201, 0.5425, 0.6407], ["H", "2i", 0.502, 0.0897, 0.6391], ["B", "2i", 0.313, 0.3751, 0.7659], ["O", "2i", 0.1898, 0.141, 0.4842], ["O", "2i", 0.1922, 0.284, 0.8118], ["O", "2i", 0.4772, 0.642, 0.2114]], "relaxed_in": "r²SCAN+rVV10", "starting_structure": "a measured one from the Crystallography Open Database"}, "ground_state": {"method": "r²SCAN+rVV10", "program": "dft", "energy_above_hull_meV_per_atom": 165, "magnetic_order": "none"}, "notes_on_the_results": {"notes": ["Without the coupling, neither edge is a threefold level that lies clear of the other bands, so no split-off energy is given.", "The remaining notes are on the crystal's structure and ground state.", "Its volume ends 8% smaller than in the measured structure from which it began. The calculation leaves out thermal and zero-point expansion."]}, "run_times": {"this_property": ["r²SCAN single point, 2 runs (68 atoms): 9 s (16 k-points) and 20 s (72 k-points) on 16 vCPUs (AMD EPYC).", "r²SCAN single point with band energies, 2 runs (68 atoms, 16 k-points): 16 s (bands at 38 k-points) and 29 s (bands at 82 k-points) on 16 vCPUs.", "r²SCAN+SOC single point with band energies (68 atoms, 16 k-points, with a search for the band edges over many further k-points): 21 s on 16 vCPUs (AMD EPYC).", "Together these used 25 vCPU-minutes."]}}